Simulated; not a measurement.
{"formula": "La5Rh2Sb", "space_group": "I4/mcm", "property": "orbital make-up of the electronic states", "method": {"name": "r²SCAN, with Löwdin's projections of the states", "program": "our DFT code", "known_error": "In our tests on 61 crystals, our DFT code and VASP agreed within 0.05 eV on a centre and 1 point on a share nine times in ten, but another choice of orbitals often changes a share by 10 to 60% of itself, and typically moves a centre by 0.1 eV, or by 0.3 for an early metal's d and 0.7 for a metal's p."}, "notes": ["Our DFT code projects the states on free atoms' orbitals, made orthogonal by Löwdin's method, and our own script averages over energy, so counts and shares are approximate.", "A shell's centre is the mean energy of the middle 80% of its filled states, over all its element's atoms, and its marks are the means around their 10% and 90% points. Its count includes its share of the bonds, so a formally empty shell has one too.", "Energies are from the Fermi level, and states are counted down to −12 eV, or −17 for La 5d, Sb 5s and Sb 5p. A shell may have gaps between its marks, so its centre is a mean and needn't be a level. Weight in a distant band can pull a mark far out, and the centre too.", "Densities of states are of both spins, and are converged to about 5%, except beside narrow peaks and in dips. Those at the Fermi level are averaged over about 0.1 eV, so beside a steep edge they take in its tail.", "The rest of the states lies in shells that aren't named, such as most elements' outer s, or in no orbital, as between the atoms. Most metals' empty p shells aren't projected on, so their neighbours' counts and shares take in part of that weight.", "The d shell of La is wide enough to take in part of the neighbours' states, so its weight in the filled states and at the Fermi level can be too high.", "The f shell of La is empty in the free atom, so its count is mixed in from other states, and its weight in the filled states and at the Fermi level depends much on the projection.", "These states are calculated without spin–orbit coupling, which would split Sb 5p."], "caution": "The crystal's structure or ground state is in some doubt; see the notes after the results.", "values": {"filled_shells": {"La 5d": {"electrons_per_atom": 2.1, "centre_eV": -1.92, "lower_mark_eV": -3.6, "upper_mark_eV": -0.2}, "La 4f": {"electrons_per_atom": 0.2, "centre_eV": -1.72, "lower_mark_eV": -3.0, "upper_mark_eV": -0.2}, "Rh 4d": {"electrons_per_atom": 8.3, "centre_eV": -2.53, "lower_mark_eV": -3.2, "upper_mark_eV": -1.9}, "Sb 5s": {"electrons_per_atom": 1.5, "centre_eV": -9.47, "lower_mark_eV": -9.6, "upper_mark_eV": -8.9}, "Sb 5p": {"electrons_per_atom": 3.7, "centre_eV": -2.76, "lower_mark_eV": -3.5, "upper_mark_eV": -1.6}}, "states_at_the_fermi_level_per_eV_per_atom": 0.72, "mean_states_per_eV_per_atom_in_ranges_from_the_fermi_level": {"−1.5 to 0 eV": 0.52, "−0.3 to 0 eV": 0.89, "0 to 0.3 eV": 0.79, "0 to 1.5 eV": 1.36}, "shares_at_the_fermi_level_percent": {"La 5d": 68, "Rh 4d": 8, "La 4f": 7, "Sb 5p": 2, "the rest": 15}, "states_at_the_fermi_level_per_eV_per_atom_of_its_element": {"La 5d": 0.78, "La 4f": 0.076, "Rh 4d": 0.22, "Sb 5s": 0.026, "Sb 5p": 0.13}}, "structure": {"cell": {"a": 8.168, "c": 13.892}, "sites": [["La", "4c", 0, 0, 0], ["La", "16l", 0.1579, 0.6579, 0.1353], ["Rh", "8h", 0.3559, 0.8559, 0], ["Sb", "4a", 0, 0, 0.25]], "relaxed_in": "r²SCAN", "starting_structure": "a calculated one, made by putting other elements into a structure from the Materials Project or the Crystallography Open Database and relaxing it with the learned potential PET-OMat"}, "ground_state": {"method": "r²SCAN", "program": "our DFT code", "energy_above_hull_meV_per_atom": 34, "magnetic_order": "ferromagnetic", "kind_of_order_is_decided_in_this_method": false}, "notes_on_the_results": {"notes": ["Within 1.5 eV of the Fermi level the density of states, per eV and atom and averaged over about 0.1 eV, is highest (1.86) at +0.75 eV. Within 1.5 eV of the Fermi level it is lowest (0.050) at −1.20 eV.", "The remaining notes are on the crystal's structure and ground state.", "The magnetic order is undecided, since the lowest states are too close to rank with confidence. DFT often gives a metal weak moments that the real one lacks, so this one's may not be real."]}, "run_times": {"this_property": ["Our DFT code, r²SCAN single point with density of states, 2 runs (16 atoms, 10×10×10 k-mesh for the density of states, spin-polarised): 2.1 min (5×5×5 k-mesh) and 3.8 min (8×8×8 k-mesh) on 16 vCPUs (AMD EPYC)."]}}